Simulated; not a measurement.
{"series": "Ta adatoms on faces of Pd", "what_changes": "the face", "about": "These values are gathered from the members' own records, and the series may have further members that aren't given here. A pair of members is compared in the methods that have both. The methods disagree on it if two put it in opposite orders, each by more than any stated margin, and it's otherwise too close to tell if one is within that margin. Signs are counted likewise. A percentage is null where the mean size is within the margin. Agreement between methods doesn't show that they're right.", "quantities": [{"quantity": "barrier for hopping, in the easiest direction, in eV", "methods_and_checks": ["Plane-wave PAW in the DFT code. Sites and paths were searched on a learned potential that was corrected to each member's first method, and were converged in every semilocal one, while any hybrid's values are single points. A barrier for hopping is the highest saddle on the lowest route that was found from the adatom's lowest site to a copy of it, less that site's energy. On flat faces, mostly of metals, r²SCAN+rVV10's barriers have a median error of 26% against 87 measurements, which misses our mark of 20%."], "members": [{"member": "Pd(100)", "note": "Its own record lists a doubt, and the adatom is only metastable on the surface. A rearranged structure has an adsorption energy of -10.81 eV in PBEsol.", "PBEsol": 2.063, "r²SCAN+rVV10": 2.033, "RPBE": 1.868}, {"member": "Pd(111)", "note": "Its own record lists a doubt.", "PBEsol": 0.078, "r²SCAN+rVV10": 0.074, "RPBE": 0.096}], "agreement": {"margin": 0.02, "all methods": {"on_each_member's_sign": {"agree": 2, "disagree": 0}, "on_each_pair's_order": {"agree": 1, "disagree": 0}}, "r²SCAN+rVV10 against PBEsol": {"on_each_member's_sign": {"agree": 2, "disagree": 0}, "on_each_pair's_order": {"agree": 1, "disagree": 0}, "mean_difference": -0.017, "mean_absolute_difference_as_percent_of_the_mean_size": 1.6, "mean_absolute_difference_in_changes_between_members_as_percent_of_their_mean_size": 1.3}, "RPBE against PBEsol": {"on_each_member's_sign": {"agree": 2, "disagree": 0}, "on_each_pair's_order": {"agree": 1, "disagree": 0}, "mean_difference": -0.0885, "mean_absolute_difference_as_percent_of_the_mean_size": 9.9, "mean_absolute_difference_in_changes_between_members_as_percent_of_their_mean_size": 10.7}}}, {"quantity": "adsorption energy, in eV", "methods_and_checks": ["Plane-wave PAW in the DFT code. Sites and paths were searched on a learned potential that was corrected to each member's first method, and were converged in every semilocal one, while any hybrid's values are single points. An adsorption energy is from the clean slab and the free atom, and is negative where the atom binds. Against 26 measured adsorption energies of metal atoms, nearly all on metals, r²SCAN+rVV10's median error is 26% (0.53 eV; always guessing the measured median gives 15%), and it binds too strongly in 21. That misses our mark of 10%."], "members": [{"member": "Pd(100)", "note": "Its own record lists a doubt, and the adatom is only metastable on the surface. A rearranged structure has an adsorption energy of -10.81 eV in PBEsol.", "PBEsol": -9.374, "r²SCAN+rVV10": -8.603, "RPBE": -7.8}, {"member": "Pd(111)", "note": "Its own record lists a doubt.", "PBEsol": -8.183, "r²SCAN+rVV10": -7.347, "RPBE": -6.661}], "agreement": {"margin": 0.02, "all methods": {"on_each_member's_sign": {"agree": 2, "disagree": 0}, "on_each_pair's_order": {"agree": 1, "disagree": 0}}, "r²SCAN+rVV10 against PBEsol": {"on_each_member's_sign": {"agree": 2, "disagree": 0}, "on_each_pair's_order": {"agree": 1, "disagree": 0}, "mean_difference": 0.804, "mean_absolute_difference_as_percent_of_the_mean_size": 9.2, "mean_absolute_difference_in_changes_between_members_as_percent_of_their_mean_size": 5.5}, "RPBE against PBEsol": {"on_each_member's_sign": {"agree": 2, "disagree": 0}, "on_each_pair's_order": {"agree": 1, "disagree": 0}, "mean_difference": 1.55, "mean_absolute_difference_as_percent_of_the_mean_size": 17.6, "mean_absolute_difference_in_changes_between_members_as_percent_of_their_mean_size": 4.4}}}]}